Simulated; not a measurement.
{"material": "amorphous B₀.₇Sr₀.₃O₁.₃₅ on GaN", "family": "amorphous insulators on GaN and silicon carbide", "design": {"channel": "GaN", "host": "B", "guest": "Sr", "share": 0.3, "nitrogen": 0}, "what": "one periodic stack of amorphous B₀.₇Sr₀.₃O₁.₃₅ and GaN(0001), with two interfaces", "formula": "Ga120Sr16B38H18N120O82", "method": "Quenched from the melt with the learned potential PET-MAD, and partly relaxed in r²SCAN with the channel's inner planes held. The barriers use this stack's line-up, HSE06 edges for the channel, and dielectric-dependent PBE0 edges for the vibrating glass. The channel is two mirrored halves, whose backs are capped with hydrogen and face each other across a gap.", "check_against_measurements": {"summary": "Barriers for holes were compared with 18 photoemission values from three groups, mostly of simple oxides on GaN. A change of insulator within one group's values was 0.63 eV off, against 1.03 eV for predicting no change, but among the metal oxides alone it was hardly better than predicting no change. Barriers for electrons failed the same check (1.6 eV off, no better than no change), and oxynitrides, the interface's own dipole and the other properties are unchecked.", "properties": {"barrier for holes": {"bar": "missed, with an error in a change of 0.63 eV, where 0.5 was allowed and predicting no change gives 1.03", "least_change_taken_as_resolved": "0.65 eV"}}, "failed": {"barrier for electrons": "an error in a change of 1.63 eV, against a bar of 0.50 and 1.60 for predicting no change"}}, "known_limit": "Against 12 measured cases on GaN and SiC, ten of this method's conduction edges were within about 0.8 eV, as often high as low. MgO's was about 3 eV too low, and that of an oxide of Al and Ti 1.5 eV too high. So a change in the barrier for electrons between insulators was no better than predicting none.", "caveats": ["By our own rule, a cell is partly crystallised if its cations' strongest Bragg peak is over half a perfect crystal's. Glassy ones have 0.15 to 0.4 of it, and some lie between.", "The hybrid's gaps of these glasses can miss those of real films by about 2 eV either way. Silica's is 9.9 eV against a measured 8.9 (Afanas'ev and Stesmans, 2000), and MgO's barriers on GaN are 2.3 eV for holes and 0.1 for electrons, against a measured 1.2 and 2.8 (Supardan and colleagues, 2019)."], "quench_ps": 13.8, "partly_crystallised": false, "strongest_bragg_peak_of_the_cations": 0.162, "barriers_ev": {"electrons": 3.022, "holes": 1.753}, "r2scan_gap_at_one_k_point_ev": 2.144, "largest_force_left_ev_angstrom": 0.707, "structure_from_learned_potential": {"lattice_angstrom": [[9.567, 5.524, 0.0], [-9.567, 5.524, 0.0], [0.0, 0.0, 53.575]], "sites_fractional": [["Ga", 0.9945, 0.4962, 0.5231], ["Ga", 0.1654, 0.8332, 0.5231], ["Ga", 0.9972, 0.997, 0.5252], ["Ga", 0.1705, 0.3361, 0.5252], ["Ga", 0.3322, 0.668, 0.5229], ["Ga", 0.3497, 0.1698, 0.5231], ["Ga", 0.4909, 0.4988, 0.5225], ["Ga", 0.6724, 0.8336, 0.524], ["Ga", 0.4972, 0.9934, 0.5227], ["Ga", 0.6505, 0.3246, 0.5215], ["Ga", 0.8279, 0.6585, 0.5239], ["Ga", 0.8332, 0.1683, 0.5236], ["N", 0.1628, 0.6648, 0.5117], ["N", 0.3326, 0.9979, 0.511], ["N", 0.1719, 0.1647, 0.5148], ["N", 0.3286, 0.5018, 0.5107], ["N", 0.5042, 0.8316, 0.5118], ["N", 0.4965, 0.3398, 0.5091], ["N", 0.664, 0.6624, 0.5121], ["N", 0.8351, 0.0027, 0.5117], ["N", 0.6651, 0.1648, 0.5114], ["N", 0.8245, 0.4907, 0.5115], ["N", 0.9949, 0.8286, 0.5124], ["N", 0.0028, 0.3333, 0.5124], ["Ga", 0.1664, 0.6665, 0.4753], ["Ga", 0.3332, 0.9998, 0.4748], ["Ga", 0.1673, 0.1665, 0.4764], ["Ga", 0.3325, 0.5001, 0.4749], ["Ga", 0.5011, 0.833, 0.4753], ["Ga", 0.4995, 0.3344, 0.4738], ["Ga", 0.6663, 0.6659, 0.4755], ["Ga", 0.8336, 0.0003, 0.4755], ["Ga", 0.6671, 0.1664, 0.475], ["Ga", 0.8322, 0.499, 0.4751], ["Ga", 0.9992, 0.8329, 0.4757], ["Ga", 0.0009, 0.3334, 0.4756], ["N", 0.0, 0.5, 0.4633], ["N", 0.1667, 0.8333, 0.4633], ["N", 0.0, 0.0, 0.4633], ["N", 0.1667, 0.3333, 0.4633], ["N", 0.3333, 0.6667, 0.4633], ["N", 0.3333, 0.1667, 0.4633], ["N", 0.5, 0.5, 0.4633], ["N", 0.6667, 0.8333, 0.4633], ["N", 0.5, 0.0, 0.4633], ["N", 0.6667, 0.3333, 0.4633], ["N", 0.8333, 0.6667, 0.4633], ["N", 0.8333, 0.1667, 0.4633], ["Ga", 0.0, 0.5, 0.4267], ["Ga", 0.1667, 0.8333, 0.4267], ["Ga", 0.0, 0.0, 0.4267], ["Ga", 0.1667, 0.3333, 0.4267], ["Ga", 0.3333, 0.6667, 0.4267], ["Ga", 0.3333, 0.1667, 0.4267], ["Ga", 0.5, 0.5, 0.4267], ["Ga", 0.6667, 0.8333, 0.4267], ["Ga", 0.5, 0.0, 0.4267], ["Ga", 0.6667, 0.3333, 0.4267], ["Ga", 0.8333, 0.6667, 0.4267], ["Ga", 0.8333, 0.1667, 0.4267], ["N", 0.1667, 0.6667, 0.4148], ["N", 0.3333, 1.0, 0.4148], ["N", 0.1667, 0.1667, 0.4148], ["N", 0.3333, 0.5, 0.4148], ["N", 0.5, 0.8333, 0.4148], ["N", 0.5, 0.3333, 0.4148], ["N", 0.6667, 0.6667, 0.4148], ["N", 0.8333, 1.0, 0.4148], ["N", 0.6667, 0.1667, 0.4148], ["N", 0.8333, 0.5, 0.4148], ["N", 0.0, 0.8333, 0.4148], ["N", 1.0, 0.3333, 0.4148], ["Ga", 0.1667, 0.6667, 0.3783], ["Ga", 0.3333, 1.0, 0.3783], ["Ga", 0.1667, 0.1667, 0.3783], ["Ga", 0.3333, 0.5, 0.3783], ["Ga", 0.5, 0.8333, 0.3783], ["Ga", 0.5, 0.3333, 0.3783], ["Ga", 0.6667, 0.6667, 0.3783], ["Ga", 0.8333, 1.0, 0.3783], ["Ga", 0.6667, 0.1667, 0.3783], ["Ga", 0.8333, 0.5, 0.3783], ["Ga", 0.0, 0.8333, 0.3783], ["Ga", 1.0, 0.3333, 0.3783], ["N", 0.0, 0.5, 0.3663], ["N", 0.1667, 0.8333, 0.3663], ["N", 0.0, 0.0, 0.3663], ["N", 0.1667, 0.3333, 0.3663], ["N", 0.3333, 0.6667, 0.3663], ["N", 0.3333, 0.1667, 0.3663], ["N", 0.5, 0.5, 0.3663], ["N", 0.6667, 0.8333, 0.3663], ["N", 0.5, 0.0, 0.3663], ["N", 0.6667, 0.3333, 0.3663], ["N", 0.8333, 0.6667, 0.3663], ["N", 0.8333, 0.1667, 0.3663], ["Ga", 0.0, 0.5, 0.3298], ["Ga", 0.1667, 0.8333, 0.3298], ["Ga", 0.0, 0.0, 0.3298], ["Ga", 0.1667, 0.3333, 0.3298], ["Ga", 0.3333, 0.6667, 0.3298], ["Ga", 0.3333, 0.1667, 0.3298], ["Ga", 0.5, 0.5, 0.3298], ["Ga", 0.6667, 0.8333, 0.3298], ["Ga", 0.5, 0.0, 0.3298], ["Ga", 0.6667, 0.3333, 0.3298], ["Ga", 0.8333, 0.6667, 0.3298], ["Ga", 0.8333, 0.1667, 0.3298], ["N", 0.1667, 0.6667, 0.3178], ["N", 0.3333, 1.0, 0.3178], ["N", 0.1667, 0.1667, 0.3178], ["N", 0.3333, 0.5, 0.3178], ["N", 0.5, 0.8333, 0.3178], ["N", 0.5, 0.3333, 0.3178], ["N", 0.6667, 0.6667, 0.3178], ["N", 0.8333, 1.0, 0.3178], ["N", 0.6667, 0.1667, 0.3178], ["N", 0.8333, 0.5, 0.3178], ["N", 0.0, 0.8333, 0.3178], ["N", 1.0, 0.3333, 0.3178], ["H", 0.3333, 1.0, 0.2988], ["H", 0.1667, 0.1667, 0.2988], ["H", 0.3333, 0.5, 0.2988], ["H", 0.5, 0.8333, 0.2988], ["H", 0.6667, 0.6667, 0.2988], ["H", 0.6667, 0.1667, 0.2988], ["H", 0.8333, 0.5, 0.2988], ["H", 0.0, 0.8333, 0.2988], ["H", 1.0, 0.3333, 0.2988], ["Ga", 0.0039, 0.502, 0.0012], ["Ga", 0.174, 0.8363, 0.006], ["Ga", 0.9964, 0.9936, 0.9996], ["Ga", 0.1637, 0.3389, 0.001], ["Ga", 0.3646, 0.6791, 0.9991], ["Ga", 0.3362, 0.1697, 0.998], ["Ga", 0.5046, 0.504, 0.9968], ["Ga", 0.6501, 0.8202, 0.0019], ["Ga", 0.5003, 0.0012, 0.998], ["Ga", 0.6651, 0.3377, 0.9998], ["Ga", 0.8391, 0.6677, 0.0011], ["Ga", 0.8279, 0.1623, 0.0], ["N", 0.1793, 0.6687, 0.01], ["N", 0.3363, 0.0048, 0.0123], ["N", 0.1619, 0.1668, 0.0101], ["N", 0.3358, 0.4998, 0.0111], ["N", 0.5027, 0.8461, 0.0153], ["N", 0.4984, 0.3347, 0.0121], ["N", 0.6717, 0.6639, 0.0121], ["N", 0.8277, 0.9925, 0.0107], ["N", 0.6659, 0.1704, 0.0111], ["N", 0.8379, 0.5018, 0.0121], ["N", 0.0053, 0.8343, 0.0132], ["N", 0.9946, 0.3305, 0.0126], ["Ga", 0.1692, 0.6658, 0.0485], ["Ga", 0.3366, 0.0031, 0.0487], ["Ga", 0.1669, 0.1666, 0.0475], ["Ga", 0.335, 0.5002, 0.0479], ["Ga", 0.4999, 0.8353, 0.0499], ["Ga", 0.4997, 0.3338, 0.0478], ["Ga", 0.6662, 0.665, 0.0484], ["Ga", 0.8322, 0.9989, 0.048], ["Ga", 0.6658, 0.1668, 0.0477], ["Ga", 0.8329, 0.4994, 0.0485], ["Ga", 0.9995, 0.8336, 0.0495], ["Ga", 0.9989, 0.332, 0.0488], ["N", 0.0, 0.5, 0.0604], ["N", 0.1667, 0.8333, 0.0604], ["N", 0.0, 0.0, 0.0604], ["N", 0.1667, 0.3333, 0.0604], ["N", 0.3333, 0.6667, 0.0604], ["N", 0.3333, 0.1667, 0.0604], ["N", 0.5, 0.5, 0.0604], ["N", 0.6667, 0.8333, 0.0604], ["N", 0.5, 0.0, 0.0604], ["N", 0.6667, 0.3333, 0.0604], ["N", 0.8333, 0.6667, 0.0604], ["N", 0.8333, 0.1667, 0.0604], ["Ga", 0.0, 0.5, 0.097], ["Ga", 0.1667, 0.8333, 0.097], ["Ga", 0.0, 0.0, 0.097], ["Ga", 0.1667, 0.3333, 0.097], ["Ga", 0.3333, 0.6667, 0.097], ["Ga", 0.3333, 0.1667, 0.097], ["Ga", 0.5, 0.5, 0.097], ["Ga", 0.6667, 0.8333, 0.097], ["Ga", 0.5, 0.0, 0.097], ["Ga", 0.6667, 0.3333, 0.097], ["Ga", 0.8333, 0.6667, 0.097], ["Ga", 0.8333, 0.1667, 0.097], ["N", 0.1667, 0.6667, 0.1089], ["N", 0.3333, 1.0, 0.1089], ["N", 0.1667, 0.1667, 0.1089], ["N", 0.3333, 0.5, 0.1089], ["N", 0.5, 0.8333, 0.1089], ["N", 0.5, 0.3333, 0.1089], ["N", 0.6667, 0.6667, 0.1089], ["N", 0.8333, 1.0, 0.1089], ["N", 0.6667, 0.1667, 0.1089], ["N", 0.8333, 0.5, 0.1089], ["N", 0.0, 0.8333, 0.1089], ["N", 1.0, 0.3333, 0.1089], ["Ga", 0.1667, 0.6667, 0.1454], ["Ga", 0.3333, 1.0, 0.1454], ["Ga", 0.1667, 0.1667, 0.1454], ["Ga", 0.3333, 0.5, 0.1454], ["Ga", 0.5, 0.8333, 0.1454], ["Ga", 0.5, 0.3333, 0.1454], ["Ga", 0.6667, 0.6667, 0.1454], ["Ga", 0.8333, 1.0, 0.1454], ["Ga", 0.6667, 0.1667, 0.1454], ["Ga", 0.8333, 0.5, 0.1454], ["Ga", 0.0, 0.8333, 0.1454], ["Ga", 1.0, 0.3333, 0.1454], ["N", 0.0, 0.5, 0.1574], ["N", 0.1667, 0.8333, 0.1574], ["N", 0.0, 0.0, 0.1574], ["N", 0.1667, 0.3333, 0.1574], ["N", 0.3333, 0.6667, 0.1574], ["N", 0.3333, 0.1667, 0.1574], ["N", 0.5, 0.5, 0.1574], ["N", 0.6667, 0.8333, 0.1574], ["N", 0.5, 0.0, 0.1574], ["N", 0.6667, 0.3333, 0.1574], ["N", 0.8333, 0.6667, 0.1574], ["N", 0.8333, 0.1667, 0.1574], ["Ga", 0.0, 0.5, 0.1939], ["Ga", 0.1667, 0.8333, 0.1939], ["Ga", 0.0, 0.0, 0.1939], ["Ga", 0.1667, 0.3333, 0.1939], ["Ga", 0.3333, 0.6667, 0.1939], ["Ga", 0.3333, 0.1667, 0.1939], ["Ga", 0.5, 0.5, 0.1939], ["Ga", 0.6667, 0.8333, 0.1939], ["Ga", 0.5, 0.0, 0.1939], ["Ga", 0.6667, 0.3333, 0.1939], ["Ga", 0.8333, 0.6667, 0.1939], ["Ga", 0.8333, 0.1667, 0.1939], ["N", 0.1667, 0.6667, 0.2059], ["N", 0.3333, 1.0, 0.2059], ["N", 0.1667, 0.1667, 0.2059], ["N", 0.3333, 0.5, 0.2059], ["N", 0.5, 0.8333, 0.2059], ["N", 0.5, 0.3333, 0.2059], ["N", 0.6667, 0.6667, 0.2059], ["N", 0.8333, 1.0, 0.2059], ["N", 0.6667, 0.1667, 0.2059], ["N", 0.8333, 0.5, 0.2059], ["N", 0.0, 0.8333, 0.2059], ["N", 1.0, 0.3333, 0.2059], ["H", 0.3333, 1.0, 0.2249], ["H", 0.1667, 0.1667, 0.2249], ["H", 0.3333, 0.5, 0.2249], ["H", 0.5, 0.8333, 0.2249], ["H", 0.6667, 0.6667, 0.2249], ["H", 0.6667, 0.1667, 0.2249], ["H", 0.8333, 0.5, 0.2249], ["H", 0.0, 0.8333, 0.2249], ["H", 1.0, 0.3333, 0.2249], ["Sr", 0.6243, 0.5869, 0.5889], ["O", 0.1992, 0.7938, 0.8021], ["O", 0.1978, 0.5551, 0.76], ["Sr", 0.9211, 0.1696, 0.8941], ["O", 0.5036, 0.2229, 0.5493], ["O", 0.6735, 0.2233, 0.5757], ["O", 0.3292, 0.1508, 0.965], ["B", 0.3711, 0.7497, 0.5784], ["O", 0.5468, 0.9451, 0.7596], ["Sr", 0.3641, 0.4592, 0.6413], ["O", 0.5025, 0.6289, 0.9103], ["B", 0.4785, 0.5385, 0.8016], ["B", 0.5872, 0.4116, 0.9525], ["O", 0.7972, 0.4852, 0.6828], ["O", 0.3219, 0.2188, 0.7003], ["O", 0.9646, 0.969, 0.5589], ["B", 0.4826, 0.7212, 0.9009], ["O", 0.9258, 0.8041, 0.9292], ["O", 0.0697, 0.0187, 0.9068], ["B", 0.8959, 0.6344, 0.6434], ["O", 0.4411, 0.7944, 0.6357], ["B", 0.8752, 0.1298, 0.6152], ["B", 0.8385, 0.8859, 0.5689], ["O", 0.5369, 0.1987, 0.6433], ["O", 0.7117, 0.818, 0.5571], ["O", 0.9834, 0.2476, 0.6227], ["B", 0.1981, 0.5938, 0.7374], ["O", 0.5079, 0.0098, 0.5569], ["B", 0.1617, 0.7732, 0.5769], ["B", 0.8218, 0.9997, 0.837], ["O", 0.264, 0.761, 0.5899], ["O", 0.8901, 0.0935, 0.8529], ["Sr", 0.5547, 0.2806, 0.8242], ["O", 0.6698, 0.3657, 0.9656], ["O", 0.4745, 0.8298, 0.8968], ["O", 0.8809, 0.4742, 0.8818], ["B", 0.2654, 0.0902, 0.8532], ["Sr", 0.547, 0.9, 0.8029], ["B", 0.8187, 0.194, 0.9432], ["B", 0.8767, 0.4166, 0.6833], ["B", 0.7598, 0.4171, 0.8659], ["O", 0.4884, 0.9694, 0.9653], ["O", 0.9996, 0.7702, 0.6496], ["O", 0.3417, 0.2205, 0.8501], ["Sr", 0.4492, 0.4008, 0.8892], ["B", 0.2948, 0.7081, 0.6368], ["O", 0.1829, 0.3625, 0.9044], ["B", 0.9543, 0.5015, 0.8573], ["B", 0.5284, 0.2867, 0.6301], ["O", 0.6382, 0.78, 0.6227], ["B", 0.3322, 0.4361, 0.5702], ["O", 0.5034, 0.6992, 0.6855], ["O", 0.522, 0.4535, 0.8026], ["O", 0.2005, 0.3707, 0.559], ["O", 0.3445, 0.4694, 0.5947], ["Sr", 0.4719, 0.118, 0.9342], ["B", 0.8317, 0.2494, 0.8065], ["Sr", 0.9291, 0.1542, 0.6685], ["B", 0.5801, 0.829, 0.6822], ["O", 0.6195, 0.15, 0.7308], ["O", 0.2007, 0.7242, 0.7316], ["O", 0.0851, 0.5663, 0.8517], ["O", 0.5698, 0.4668, 0.6751], ["Sr", 0.1848, 0.2025, 0.9424], ["O", 0.5119, 0.3748, 0.6175], ["B", 0.7716, 0.8801, 0.6148], ["O", 0.5984, 0.4043, 0.9274], ["B", 0.0849, 0.7147, 0.6432], ["O", 0.8106, 0.1328, 0.9657], ["O", 0.1914, 0.8537, 0.5567], ["O", 0.8298, 0.4361, 0.8427], ["B", 0.4144, 0.6658, 0.8491], ["O", 0.4534, 0.4684, 0.5564], ["B", 0.7653, 0.1708, 0.5766], ["O", 0.0669, 0.0695, 0.69], ["O", 0.1324, 0.36, 0.9664], ["B", 0.1821, 0.4769, 0.9064], ["B", 0.9295, 0.817, 0.955], ["B", 0.9396, 0.9223, 0.9164], ["O", 0.0072, 0.4888, 0.9666], ["O", 0.0246, 0.6924, 0.5856], ["O", 0.5112, 0.4618, 0.9639], ["O", 0.4247, 0.5682, 0.8587], ["O", 0.2232, 0.7748, 0.6447], ["O", 0.2326, 0.9261, 0.9103], ["B", 0.6996, 0.5022, 0.6689], ["B", 0.5837, 0.0485, 0.7453], ["O", 0.3968, 0.0344, 0.8108], ["Sr", 0.8616, 0.519, 0.9307], ["O", 0.8493, 0.183, 0.5576], ["O", 0.7013, 0.1688, 0.8097], ["O", 0.3108, 0.1691, 0.9078], ["O", 0.516, 0.7131, 0.9765], ["B", 0.5541, 0.1462, 0.5618], ["O", 0.1724, 0.3981, 0.6794], ["O", 0.6268, 0.3635, 0.8692], ["O", 0.3502, 0.6837, 0.5566], ["O", 0.8423, 0.0029, 0.6277], ["O", 0.7726, 0.1109, 0.5985], ["O", 0.3949, 0.7624, 0.8409], ["O", 0.9587, 0.3304, 0.8029], ["O", 0.8263, 0.6167, 0.5585], ["O", 0.9786, 0.5152, 0.5573], ["O", 0.1959, 0.9603, 0.8561], ["B", 0.1937, 0.1395, 0.6954], ["O", 0.3561, 0.9179, 0.7023], ["O", 0.7244, 0.1424, 0.9249], ["O", 0.9802, 0.5796, 0.6351], ["O", 0.4315, 0.6218, 0.8002], ["O", 0.8288, 0.8506, 0.5948], ["O", 0.8799, 0.6923, 0.9672], ["O", 0.1708, 0.5835, 0.9084], ["O", 0.7489, 0.907, 0.8214], ["B", 0.5193, 0.7901, 0.6169], ["Sr", 0.2422, 0.7852, 0.877], ["B", 0.1289, 0.4699, 0.6938], ["B", 0.2093, 0.0316, 0.907], ["B", 0.036, 0.3913, 0.9574], ["Sr", 0.1684, 0.5602, 0.8041], ["O", 0.2096, 0.5268, 0.7159], ["O", 0.8156, 0.28, 0.6792], ["B", 0.9388, 0.6062, 0.5667], ["Sr", 0.0974, 0.455, 0.596], ["O", 0.4893, 0.7809, 0.5922], ["Sr", 0.5622, 0.1359, 0.6863], ["Sr", 0.6182, 0.8867, 0.9416], ["O", 0.8365, 0.951, 0.9157], ["O", 0.2374, 0.5738, 0.6319], ["O", 0.0188, 0.4953, 0.6902], ["O", 0.9792, 0.9476, 0.9654], ["B", 0.2888, 0.9172, 0.8069], ["O", 0.6598, 0.9591, 0.68], ["B", 0.2801, 0.8216, 0.7165], ["O", 0.9504, 0.3158, 0.9369], ["O", 0.7562, 0.5739, 0.6455], ["Sr", 0.4034, 0.4701, 0.7054]]}, "structure_after_r2scan": {"lattice_angstrom": [[9.567, 5.524, 0.0], [-9.567, 5.524, 0.0], [0.0, 0.0, 53.575]], "sites_fractional": [["Ga", 0.9935, 0.4968, 0.5234], ["Ga", 0.1652, 0.8348, 0.5228], ["Ga", 0.9968, 0.9971, 0.525], ["Ga", 0.1678, 0.3363, 0.5248], ["Ga", 0.3328, 0.6692, 0.5233], ["Ga", 0.3491, 0.1702, 0.5231], ["Ga", 0.4888, 0.4978, 0.5231], ["Ga", 0.6715, 0.8337, 0.5237], ["Ga", 0.498, 0.9945, 0.5229], ["Ga", 0.6511, 0.3251, 0.522], ["Ga", 0.8276, 0.6599, 0.5242], ["Ga", 0.8311, 0.1654, 0.5236], ["N", 0.1631, 0.6656, 0.512], ["N", 0.3336, 0.9993, 0.511], ["N", 0.1715, 0.1656, 0.5146], ["N", 0.3281, 0.5028, 0.5107], ["N", 0.5037, 0.8324, 0.5116], ["N", 0.4963, 0.3398, 0.5095], ["N", 0.6626, 0.6615, 0.5123], ["N", 0.8349, 0.002, 0.5113], ["N", 0.665, 0.1652, 0.5112], ["N", 0.824, 0.4919, 0.5117], ["N", 0.9947, 0.8292, 0.5121], ["N", 0.9997, 0.333, 0.5124], ["Ga", 0.1665, 0.6664, 0.4754], ["Ga", 0.3335, 0.0001, 0.4749], ["Ga", 0.1673, 0.1665, 0.4764], ["Ga", 0.3327, 0.5005, 0.475], ["Ga", 0.501, 0.8332, 0.4753], ["Ga", 0.4996, 0.3346, 0.4741], ["Ga", 0.6661, 0.6656, 0.4756], ["Ga", 0.8335, 0.0003, 0.4753], ["Ga", 0.6671, 0.1665, 0.4751], ["Ga", 0.8319, 0.4991, 0.4753], ["Ga", 0.9989, 0.8329, 0.4756], ["Ga", 0.0002, 0.3333, 0.4757], ["N", 0.0, 0.5, 0.4633], ["N", 0.1667, 0.8333, 0.4633], ["N", 0.0, 0.0, 0.4633], ["N", 0.1667, 0.3333, 0.4633], ["N", 0.3333, 0.6667, 0.4633], ["N", 0.3333, 0.1667, 0.4633], ["N", 0.5, 0.5, 0.4633], ["N", 0.6667, 0.8333, 0.4633], ["N", 0.5, 0.0, 0.4633], ["N", 0.6667, 0.3333, 0.4633], ["N", 0.8333, 0.6667, 0.4633], ["N", 0.8333, 0.1667, 0.4633], ["Ga", 0.0, 0.5, 0.4267], ["Ga", 0.1667, 0.8333, 0.4267], ["Ga", 0.0, 0.0, 0.4267], ["Ga", 0.1667, 0.3333, 0.4267], ["Ga", 0.3333, 0.6667, 0.4267], ["Ga", 0.3333, 0.1667, 0.4267], ["Ga", 0.5, 0.5, 0.4267], ["Ga", 0.6667, 0.8333, 0.4267], ["Ga", 0.5, 0.0, 0.4267], ["Ga", 0.6667, 0.3333, 0.4267], ["Ga", 0.8333, 0.6667, 0.4267], ["Ga", 0.8333, 0.1667, 0.4267], ["N", 0.1667, 0.6667, 0.4148], ["N", 0.3333, 1.0, 0.4148], ["N", 0.1667, 0.1667, 0.4148], ["N", 0.3333, 0.5, 0.4148], ["N", 0.5, 0.8333, 0.4148], ["N", 0.5, 0.3333, 0.4148], ["N", 0.6667, 0.6667, 0.4148], ["N", 0.8333, 1.0, 0.4148], ["N", 0.6667, 0.1667, 0.4148], ["N", 0.8333, 0.5, 0.4148], ["N", 0.0, 0.8333, 0.4148], ["N", 1.0, 0.3333, 0.4148], ["Ga", 0.1667, 0.6667, 0.3783], ["Ga", 0.3333, 1.0, 0.3783], ["Ga", 0.1667, 0.1667, 0.3783], ["Ga", 0.3333, 0.5, 0.3783], ["Ga", 0.5, 0.8333, 0.3783], ["Ga", 0.5, 0.3333, 0.3783], ["Ga", 0.6667, 0.6667, 0.3783], ["Ga", 0.8333, 1.0, 0.3783], ["Ga", 0.6667, 0.1667, 0.3783], ["Ga", 0.8333, 0.5, 0.3783], ["Ga", 0.0, 0.8333, 0.3783], ["Ga", 1.0, 0.3333, 0.3783], ["N", 0.0, 0.5, 0.3663], ["N", 0.1667, 0.8333, 0.3663], ["N", 0.0, 0.0, 0.3663], ["N", 0.1667, 0.3333, 0.3663], ["N", 0.3333, 0.6667, 0.3663], ["N", 0.3333, 0.1667, 0.3663], ["N", 0.5, 0.5, 0.3663], ["N", 0.6667, 0.8333, 0.3663], ["N", 0.5, 0.0, 0.3663], ["N", 0.6667, 0.3333, 0.3663], ["N", 0.8333, 0.6667, 0.3663], ["N", 0.8333, 0.1667, 0.3663], ["Ga", 0.0, 0.5, 0.3298], ["Ga", 0.1667, 0.8333, 0.3298], ["Ga", 0.0, 0.0, 0.3298], ["Ga", 0.1667, 0.3333, 0.3298], ["Ga", 0.3333, 0.6667, 0.3298], ["Ga", 0.3333, 0.1667, 0.3298], ["Ga", 0.5, 0.5, 0.3298], ["Ga", 0.6667, 0.8333, 0.3298], ["Ga", 0.5, 0.0, 0.3298], ["Ga", 0.6667, 0.3333, 0.3298], ["Ga", 0.8333, 0.6667, 0.3298], ["Ga", 0.8333, 0.1667, 0.3298], ["N", 0.1667, 0.6667, 0.3178], ["N", 0.3333, 1.0, 0.3178], ["N", 0.1667, 0.1667, 0.3178], ["N", 0.3333, 0.5, 0.3178], ["N", 0.5, 0.8333, 0.3178], ["N", 0.5, 0.3333, 0.3178], ["N", 0.6667, 0.6667, 0.3178], ["N", 0.8333, 1.0, 0.3178], ["N", 0.6667, 0.1667, 0.3178], ["N", 0.8333, 0.5, 0.3178], ["N", 0.0, 0.8333, 0.3178], ["N", 1.0, 0.3333, 0.3178], ["H", 0.3333, 1.0, 0.2988], ["H", 0.1667, 0.1667, 0.2988], ["H", 0.3333, 0.5, 0.2988], ["H", 0.5, 0.8333, 0.2988], ["H", 0.6667, 0.6667, 0.2988], ["H", 0.6667, 0.1667, 0.2988], ["H", 0.8333, 0.5, 0.2988], ["H", 0.0, 0.8333, 0.2988], ["H", 1.0, 0.3333, 0.2988], ["Ga", 0.0014, 0.4995, 0.001], ["Ga", 0.1725, 0.8348, 0.0055], ["Ga", 0.9919, 0.9903, 0.9991], ["Ga", 0.1588, 0.3338, 0.0007], ["Ga", 0.362, 0.677, 0.999], ["Ga", 0.3315, 0.1659, 0.9976], ["Ga", 0.5018, 0.5008, 0.997], ["Ga", 0.649, 0.8182, 0.0018], ["Ga", 0.4978, 0.9986, 0.9982], ["Ga", 0.6629, 0.3357, 0.9997], ["Ga", 0.8376, 0.665, 0.001], ["Ga", 0.8248, 0.1599, 0.0], ["N", 0.177, 0.6667, 0.01], ["N", 0.3344, 0.0034, 0.0123], ["N", 0.1584, 0.1633, 0.0101], ["N", 0.3324, 0.4965, 0.0108], ["N", 0.5009, 0.8431, 0.0152], ["N", 0.4957, 0.3319, 0.0119], ["N", 0.6696, 0.661, 0.0121], ["N", 0.8252, 0.9914, 0.011], ["N", 0.6635, 0.1687, 0.0112], ["N", 0.8358, 0.4991, 0.0122], ["N", 0.0037, 0.8322, 0.013], ["N", 0.992, 0.3283, 0.0126], ["Ga", 0.1691, 0.6656, 0.0483], ["Ga", 0.3362, 0.0029, 0.0486], ["Ga", 0.1662, 0.1661, 0.0474], ["Ga", 0.3343, 0.4996, 0.0477], ["Ga", 0.4998, 0.8351, 0.0498], ["Ga", 0.4992, 0.3332, 0.0477], ["Ga", 0.6662, 0.6648, 0.0484], ["Ga", 0.8318, 0.9988, 0.0479], ["Ga", 0.6655, 0.1667, 0.0477], ["Ga", 0.8326, 0.499, 0.0485], ["Ga", 0.9994, 0.8335, 0.0493], ["Ga", 0.9985, 0.3318, 0.0487], ["N", 0.0, 0.5, 0.0604], ["N", 0.1667, 0.8333, 0.0604], ["N", 0.0, 0.0, 0.0604], ["N", 0.1667, 0.3333, 0.0604], ["N", 0.3333, 0.6667, 0.0604], ["N", 0.3333, 0.1667, 0.0604], ["N", 0.5, 0.5, 0.0604], ["N", 0.6667, 0.8333, 0.0604], ["N", 0.5, 0.0, 0.0604], ["N", 0.6667, 0.3333, 0.0604], ["N", 0.8333, 0.6667, 0.0604], ["N", 0.8333, 0.1667, 0.0604], ["Ga", 0.0, 0.5, 0.097], ["Ga", 0.1667, 0.8333, 0.097], ["Ga", 0.0, 0.0, 0.097], ["Ga", 0.1667, 0.3333, 0.097], ["Ga", 0.3333, 0.6667, 0.097], ["Ga", 0.3333, 0.1667, 0.097], ["Ga", 0.5, 0.5, 0.097], ["Ga", 0.6667, 0.8333, 0.097], ["Ga", 0.5, 0.0, 0.097], ["Ga", 0.6667, 0.3333, 0.097], ["Ga", 0.8333, 0.6667, 0.097], ["Ga", 0.8333, 0.1667, 0.097], ["N", 0.1667, 0.6667, 0.1089], ["N", 0.3333, 1.0, 0.1089], ["N", 0.1667, 0.1667, 0.1089], ["N", 0.3333, 0.5, 0.1089], ["N", 0.5, 0.8333, 0.1089], ["N", 0.5, 0.3333, 0.1089], ["N", 0.6667, 0.6667, 0.1089], ["N", 0.8333, 1.0, 0.1089], ["N", 0.6667, 0.1667, 0.1089], ["N", 0.8333, 0.5, 0.1089], ["N", 0.0, 0.8333, 0.1089], ["N", 1.0, 0.3333, 0.1089], ["Ga", 0.1667, 0.6667, 0.1454], ["Ga", 0.3333, 1.0, 0.1454], ["Ga", 0.1667, 0.1667, 0.1454], ["Ga", 0.3333, 0.5, 0.1454], ["Ga", 0.5, 0.8333, 0.1454], ["Ga", 0.5, 0.3333, 0.1454], ["Ga", 0.6667, 0.6667, 0.1454], ["Ga", 0.8333, 1.0, 0.1454], ["Ga", 0.6667, 0.1667, 0.1454], ["Ga", 0.8333, 0.5, 0.1454], ["Ga", 0.0, 0.8333, 0.1454], ["Ga", 1.0, 0.3333, 0.1454], ["N", 0.0, 0.5, 0.1574], ["N", 0.1667, 0.8333, 0.1574], ["N", 0.0, 0.0, 0.1574], ["N", 0.1667, 0.3333, 0.1574], ["N", 0.3333, 0.6667, 0.1574], ["N", 0.3333, 0.1667, 0.1574], ["N", 0.5, 0.5, 0.1574], ["N", 0.6667, 0.8333, 0.1574], ["N", 0.5, 0.0, 0.1574], ["N", 0.6667, 0.3333, 0.1574], ["N", 0.8333, 0.6667, 0.1574], ["N", 0.8333, 0.1667, 0.1574], ["Ga", 0.0, 0.5, 0.1939], ["Ga", 0.1667, 0.8333, 0.1939], ["Ga", 0.0, 0.0, 0.1939], ["Ga", 0.1667, 0.3333, 0.1939], ["Ga", 0.3333, 0.6667, 0.1939], ["Ga", 0.3333, 0.1667, 0.1939], ["Ga", 0.5, 0.5, 0.1939], ["Ga", 0.6667, 0.8333, 0.1939], ["Ga", 0.5, 0.0, 0.1939], ["Ga", 0.6667, 0.3333, 0.1939], ["Ga", 0.8333, 0.6667, 0.1939], ["Ga", 0.8333, 0.1667, 0.1939], ["N", 0.1667, 0.6667, 0.2059], ["N", 0.3333, 1.0, 0.2059], ["N", 0.1667, 0.1667, 0.2059], ["N", 0.3333, 0.5, 0.2059], ["N", 0.5, 0.8333, 0.2059], ["N", 0.5, 0.3333, 0.2059], ["N", 0.6667, 0.6667, 0.2059], ["N", 0.8333, 1.0, 0.2059], ["N", 0.6667, 0.1667, 0.2059], ["N", 0.8333, 0.5, 0.2059], ["N", 0.0, 0.8333, 0.2059], ["N", 1.0, 0.3333, 0.2059], ["H", 0.3333, 1.0, 0.2249], ["H", 0.1667, 0.1667, 0.2249], ["H", 0.3333, 0.5, 0.2249], ["H", 0.5, 0.8333, 0.2249], ["H", 0.6667, 0.6667, 0.2249], ["H", 0.6667, 0.1667, 0.2249], ["H", 0.8333, 0.5, 0.2249], ["H", 0.0, 0.8333, 0.2249], ["H", 1.0, 0.3333, 0.2249], ["Sr", 0.597, 0.6141, 0.5902], ["O", 0.2106, 0.8019, 0.8024], ["O", 0.1772, 0.5452, 0.7597], ["Sr", 0.9125, 0.1451, 0.894], ["O", 0.5166, 0.2267, 0.5498], ["O", 0.6766, 0.2151, 0.5777], ["O", 0.3186, 0.1453, 0.9645], ["B", 0.3804, 0.7627, 0.5784], ["O", 0.5388, 0.9721, 0.7592], ["Sr", 0.2961, 0.4302, 0.6402], ["O", 0.4334, 0.5665, 0.9139], ["B", 0.466, 0.5568, 0.8008], ["B", 0.5803, 0.4042, 0.9523], ["O", 0.8422, 0.4901, 0.686], ["O", 0.3218, 0.1906, 0.6971], ["O", 0.9645, 0.9717, 0.5587], ["B", 0.4367, 0.6767, 0.9072], ["O", 0.9295, 0.798, 0.9296], ["O", 0.0652, 0.0236, 0.9091], ["B", 0.9, 0.6551, 0.6491], ["O", 0.4457, 0.841, 0.6347], ["B", 0.9354, 0.178, 0.6165], ["B", 0.8375, 0.894, 0.5687], ["O", 0.5432, 0.2304, 0.6412], ["O", 0.7108, 0.8216, 0.5568], ["O", 0.052, 0.286, 0.6247], ["B", 0.2083, 0.5816, 0.7368], ["O", 0.5087, 0.0085, 0.5571], ["B", 0.1666, 0.7833, 0.5766], ["B", 0.8101, 0.9878, 0.8349], ["O", 0.274, 0.778, 0.589], ["O", 0.8762, 0.0689, 0.8526], ["Sr", 0.551, 0.2976, 0.8192], ["O", 0.6657, 0.3641, 0.9655], ["O", 0.4508, 0.7965, 0.9038], ["O", 0.8793, 0.4928, 0.8784], ["B", 0.2725, 0.0965, 0.8511], ["Sr", 0.5347, 0.9097, 0.802], ["B", 0.8097, 0.1875, 0.943], ["B", 0.8872, 0.3932, 0.6878], ["B", 0.7656, 0.4389, 0.8611], ["O", 0.4795, 0.9628, 0.9657], ["O", 0.9999, 0.7972, 0.6512], ["O", 0.3413, 0.2271, 0.8471], ["Sr", 0.4499, 0.398, 0.8839], ["B", 0.3018, 0.7472, 0.6361], ["O", 0.1492, 0.3584, 0.8998], ["B", 0.9605, 0.5236, 0.855], ["B", 0.5327, 0.329, 0.6323], ["O", 0.6594, 0.854, 0.6251], ["B", 0.3196, 0.4397, 0.5697], ["O", 0.4946, 0.6569, 0.6787], ["O", 0.5136, 0.4751, 0.7999], ["O", 0.1896, 0.3754, 0.5583], ["O", 0.3305, 0.4798, 0.5937], ["Sr", 0.4591, 0.1044, 0.9337], ["B", 0.8252, 0.2472, 0.8088], ["Sr", 0.9095, 0.1168, 0.6742], ["B", 0.5853, 0.7861, 0.6793], ["O", 0.5762, 0.1728, 0.7318], ["O", 0.2334, 0.7168, 0.728], ["O", 0.0932, 0.584, 0.8508], ["O", 0.5973, 0.4249, 0.6844], ["Sr", 0.2576, 0.2798, 0.9397], ["O", 0.5133, 0.4244, 0.6231], ["B", 0.7907, 0.9234, 0.6149], ["O", 0.5851, 0.3936, 0.9272], ["B", 0.086, 0.7457, 0.6431], ["O", 0.7993, 0.1288, 0.9659], ["O", 0.1878, 0.8609, 0.5563], ["O", 0.8433, 0.467, 0.8385], ["B", 0.448, 0.6982, 0.8511], ["O", 0.4432, 0.4667, 0.5568], ["B", 0.7844, 0.1848, 0.578], ["O", 0.0593, 0.0494, 0.6957], ["O", 0.121, 0.3473, 0.9661], ["B", 0.1445, 0.4691, 0.9039], ["B", 0.9194, 0.805, 0.9553], ["B", 0.9366, 0.9157, 0.9176], ["O", 0.0027, 0.4826, 0.9665], ["O", 0.0321, 0.6949, 0.5859], ["O", 0.4987, 0.4502, 0.9639], ["O", 0.4596, 0.5964, 0.8582], ["O", 0.2246, 0.812, 0.6422], ["O", 0.2287, 0.9321, 0.9103], ["B", 0.7277, 0.494, 0.6763], ["B", 0.5579, 0.0729, 0.7455], ["O", 0.3851, 0.0555, 0.807], ["Sr", 0.8609, 0.5168, 0.9298], ["O", 0.8396, 0.1622, 0.5575], ["O", 0.6931, 0.1753, 0.8112], ["O", 0.3078, 0.1736, 0.9052], ["O", 0.5143, 0.7104, 0.9764], ["B", 0.5617, 0.1455, 0.5626], ["O", 0.1782, 0.3667, 0.6818], ["O", 0.6308, 0.378, 0.8634], ["O", 0.362, 0.6934, 0.557], ["O", 0.8892, 0.0439, 0.6264], ["O", 0.84, 0.1881, 0.6011], ["O", 0.4295, 0.7995, 0.8455], ["O", 0.9543, 0.3181, 0.806], ["O", 0.8339, 0.6317, 0.5588], ["O", 0.9743, 0.517, 0.5574], ["O", 0.2098, 0.9672, 0.8547], ["B", 0.1897, 0.1166, 0.6965], ["O", 0.3789, 0.911, 0.698], ["O", 0.7156, 0.1318, 0.9246], ["O", 0.9832, 0.605, 0.638], ["O", 0.4147, 0.6368, 0.8012], ["O", 0.8232, 0.869, 0.5949], ["O", 0.8744, 0.6793, 0.9671], ["O", 0.1353, 0.5753, 0.9088], ["O", 0.7392, 0.9087, 0.8174], ["B", 0.5299, 0.8322, 0.6177], ["Sr", 0.2454, 0.792, 0.8776], ["B", 0.1405, 0.4378, 0.6975], ["B", 0.2034, 0.0372, 0.9073], ["B", 0.0261, 0.3816, 0.9573], ["Sr", 0.15, 0.5567, 0.8031], ["O", 0.2311, 0.5056, 0.7179], ["O", 0.8065, 0.258, 0.6823], ["B", 0.9407, 0.6133, 0.5668], ["Sr", 0.0978, 0.4853, 0.5973], ["O", 0.496, 0.7923, 0.5932], ["Sr", 0.5449, 0.1658, 0.6862], ["Sr", 0.6168, 0.8849, 0.9421], ["O", 0.8233, 0.9278, 0.9155], ["O", 0.2483, 0.6117, 0.6325], ["O", 0.0248, 0.4523, 0.6965], ["O", 0.948, 0.9279, 0.9663], ["B", 0.2861, 0.931, 0.8052], ["O", 0.6768, 0.913, 0.6809], ["B", 0.3083, 0.8137, 0.7125], ["O", 0.9397, 0.3092, 0.9367], ["O", 0.7654, 0.589, 0.6559], ["Sr", 0.417, 0.4458, 0.7047]]}, "definitions": "The barrier for holes is the channel's valence edge less the insulator's, and that for electrons is the insulator's conduction edge less the channel's. By our own rule, the glass's valence edge passes over one filled level for every 20 anions, which in oxides usually puts it 0.2 to 0.7 eV under the highest, and with nitrogen can put it further. Its conduction edge passes over up to as many empty levels that are spread over fewer than ten atoms.", "run_times": ["r²SCAN and HSE06 on the channel's crystal (4 atoms): 11 s on 16 vCPUs (Intel Xeon).", "melt, quench and vibrations of the glass with PET-MAD, 6 runs (122 atoms): 3,415 to 3,608 s each on 4 vCPUs (AMD EPYC).", "r²SCAN relaxation of the glass in the DFT code, 6 runs (122 atoms): 306 to 1,105 s each on 16 vCPUs (AMD EPYC, Intel Xeon).", "levels of the glass in the DFT code, once with HSE06 and twice with dielectric-dependent PBE0, 6 runs (122 atoms): 267 to 363 s each on 16 vCPUs (AMD EPYC).", "melt and quench of the insulator on the channel with PET-MAD, 10 runs (304 atoms): 1,252 to 2,907 s each on 16 vCPUs (AMD EPYC).", "r²SCAN relaxation of the stack in the DFT code, 10 runs (394 atoms): 636 to 1,874 s each on 16 vCPUs (Intel Xeon)."]}